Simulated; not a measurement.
{"subject": "Diffusion of one Cu adatom on one layer of pseudomorphic Ni on Cu(111)", "series": ["Adatoms on one layer of pseudomorphic Ni on Cu(111), in which the adatom changes", "Cu adatoms on Cu(111), with a pseudomorphic cap beneath them, in which the cap changes"], "substrate": "The cell has Cu₄₈Ni₁₆ and one adatom, in 10.08 × 10.08 Å at 60°, and is 21.7 Å high. It was cut from the fcc crystal (a = 3.564 Å in PBEsol), with close-packed rows along x, and its lowest 32 atoms are held. The added element's arrangement is a chosen model, begun on the sites that continue the metal's own stacking, and wasn't compared with others, such as mixed, clustered or misfitted ones. In PBEsol the slab's moments of over 0.3 μB are all parallel. The clean slab was relaxed in each semilocal method, also from one random shake, which found nothing lower by over 0.02 eV. No other reconstruction was tried, whatever the real face does.", "method": {"PBEsol": "Plane-wave PAW in the DFT code, with a cutoff of 420 eV (the middle of a smooth one), 3 × 3 k-points centred on Γ, Gaussian smearing of 0.15 eV extrapolated to zero, and a dipole correction. Spin is collinear, with a free moment. Each site and saddle is converged to 0.03 eV/Å on DFT's own forces, and each saddle's DFT curvature along its path is negative or nearly zero, unless a doubt says otherwise. Forces had an SCF tolerance of 1e-6 eV an atom, which is looser than the default. Each energy had the default, and the program's search for lower electronic states. In a magnetic slab that search keeps the order of the slab's moments.", "r²SCAN+rVV10": "Converged in the same way at its own lattice constant (-0.1%), with a cutoff of 510 eV. Its points began at PBEsol's, and it had no search of its own for other sites or paths.", "RPBE": "Converged in the same way at its own lattice constant (+3.1%), with a cutoff of 420 eV. Its points began at PBEsol's, and it had no search of its own for other sites or paths.", "search": "The learned potential PET-OMat-S v1.0.0 and then PET-OMAD-S v1.0.0, corrected to this case's 9 PBEsol points, proposed the structures. From 6 unlike places it found 2 sites and traced 1 path between sites, and 4 exchanges with one surface atom, of which DFT followed the lowest if it came within about 0.6 eV of the hops. Every energy here is DFT's, but which sites a saddle joins, and the stability of each point in other directions, rest on that corrected potential. An exchange that DFT didn't follow can still end far below the adatom's lowest site.", "left_out": "The energies have no zero-point or thermal part, and no spin–orbit coupling. The cell is neutral, and the surface has no defects but those named."}, "known_errors": ["No measurement on a strained, capped, alloyed or partly covered metal was compared. Against 87 measured barriers on flat faces, mostly of metals, r²SCAN+rVV10's median error is 26% (0.08 eV), more often too high than too low, which misses our mark of 20%. Between cases that share an adatom or a substrate and differ by over 0.1 eV, it has the right order in 169 of 186 pairs, with a mean error of 47% of the mean difference. The measurements have errors too, and those of different laboratories sometimes differ severalfold. On the 67 that all three have, the median errors are 25% in r²SCAN+rVV10, 26% in PBEsol and 19% in RPBE.", "Against 26 measured adsorption energies of metal atoms, nearly all on metals, r²SCAN+rVV10's median error is 26% (0.53 eV; always guessing the measured median gives 15%), and it binds too strongly in 21. That misses our mark of 10%.", "A harder search from other starts, begun on another potential, was made for 24 random cases of this sort. It changed none of 31 barriers by over 0.03 eV, and 2 more had a value in only one of the searches. Rearranged structures are only met by chance, and it met one over 0.1 eV below the usual search's lowest in 1 of those cases. In one its lowest site was 1.6 eV (20%) higher.", "In 15 random cases on flat metals, two more layers with a finer k-mesh and more vacuum changed barriers by a mean of 0.01 eV (2% of their mean size) and at most 0.03 eV, and adsorption energies by a mean of 0.04 eV (1% or less of their mean size) and at most 0.14 eV. In 1 case the larger cell gave no barrier. In one more the two cells' lowest sites were unlike structures, 2.8 eV apart.", "In 11 random cases on flat metals, a wider cell changed barriers by a mean of 0.01 eV (3% of their mean size) and at most 0.07 eV, and adsorption energies by a mean of 0.04 eV (1% of their mean size) and at most 0.11 eV. In one more the two cells' lowest sites were unlike structures, 1.1 eV apart."], "meanings": "An adsorption energy is from the clean slab and the free atom, and is negative where the atom binds. A barrier for hopping is the highest saddle on the lowest route that was found from the adatom's lowest site to a copy of it, less that site's energy. A structure counts as rearranged, and not as a site, if an atom of the slab has left its place, or if the adatom lies over 2 Å below where it would touch the slab from above (by covalent radii).", "energies_eV": {"barrier for hopping, in the easiest direction": {"PBEsol": 0.064, "r²SCAN+rVV10": 0.067, "RPBE": 0.055}, "adsorption energy": {"PBEsol": -3.402, "r²SCAN+rVV10": -3.316, "RPBE": -2.546}}, "agreement_between_methods": ["The barrier for hopping spans 0.012 eV among these 3 methods, or 19% of their mean size.", "The adsorption energy spans 0.856 eV among these 3 methods, or 28% of their mean size.", "They agree on the sign of each energy that more than one of them gives."], "rates_per_second": {"about": "At 25, 100, 250 and 400 °C, for crossing one copy of that saddle from the site that its barrier counts from, by transition-state theory with no tunnelling or recrossing. Every method takes PBEsol's prefactors, which treat the adatom alone, on a held slab, as a quantum harmonic oscillator. The prefactors haven't been checked against measurements, and an error of 0.1 eV in a barrier changes a rate 49-fold at 25 °C and 5.6-fold at 400 °C.", "hopping, in the easiest direction": {"prefactor": "2.1e12, 2.1e12, 2.1e12, 2.1e12 (from vibrations of 2.9, 2.9 and 6.0 THz at the site, and 4.0 and 6.0 THz across the saddle)", "note": "The barrier is under 3 kT from 25 °C in PBEsol, r²SCAN+rVV10 and RPBE. The motion is then no longer by separate hops, and the rate is only a scale.", "PBEsol": "1.7e11, 2.8e11, 5.0e11, 6.9e11", "r²SCAN+rVV10": "1.5e11, 2.6e11, 4.7e11, 6.5e11", "RPBE": "2.4e11, 3.7e11, 6.1e11, 8.0e11", "fastest_over_slowest": "1.6, 1.5, 1.3, 1.2"}}, "routes_in_PBEsol": {"barrier for hopping, in the easiest direction": "Routes of this height span the whole plane. On the corrected potential one of them has 2 moves, of 1.5 and 1.5 Å, and advances by (-2.5, 0.0) Å."}, "sites_and_saddles_in_PBEsol": {"lowest site": {"place": "an fcc hollow (above no atom of the second layer)", "nearest_neighbours_A": "3 Ni at 2.33", "height_over_the_clean_slab's_outermost_atom_A": 1.76, "most_displaced_atom_of_the_slab": "Ni, by 0.06 Å", "adatom's_Bader_charge_e": 0.1, "adatom's_Hirshfeld_moment_muB_along_the_top_layer's": 0.03, "change_in_the_work_function_eV": -0.43, "atoms_around_the_adatom_A": "Cu 0.00 0.00 0.00; Ni 0.00 1.51 -1.77; Ni 1.31 -0.76 -1.77; Ni -1.31 -0.76 -1.77; Ni 2.51 1.45 -1.74; Ni -2.51 1.45 -1.74; Ni 0.00 -2.90 -1.74; Cu 0.00 -1.46 -3.75; Cu -1.26 0.73 -3.75; Cu 1.26 0.73 -3.75"}, "saddle of the hop": {"energy_over_the_lowest_site_eV": 0.064, "place": "a bridge", "nearest_neighbours_A": "2 Ni at 2.27, 1 Ni at 2.70, 1 Ni at 2.71", "height_over_the_clean_slab's_outermost_atom_A": 1.74, "most_displaced_atom_of_the_slab": "Ni, by 0.13 Å", "adatom's_Bader_charge_e": 0.1, "adatom's_Hirshfeld_moment_muB_along_the_top_layer's": 0.03, "change_in_the_work_function_eV": -0.41, "adatom's_rough_share_of_the_motion_along_the_path": 0.99, "atoms_around_the_adatom_A": "Cu 0.00 0.00 0.00; Ni 0.69 1.19 -1.80; Ni -0.68 -1.20 -1.80; Ni -1.83 1.06 -1.67; Ni 1.84 -1.06 -1.68; Ni -3.16 -1.11 -1.74; Ni -0.62 3.29 -1.74; Ni 0.64 -3.29 -1.74; Ni 3.17 1.09 -1.74; Cu -0.62 0.36 -3.73; Ni 1.90 3.29 -1.76; Ni -1.90 -3.29 -1.76"}, "other site 1": {"energy_over_the_lowest_site_eV": 0.002, "place": "an hcp hollow (above an atom of the second layer)", "nearest_neighbours_A": "3 Ni at 2.33", "height_over_the_clean_slab's_outermost_atom_A": 1.76, "most_displaced_atom_of_the_slab": "Ni, by 0.06 Å", "adatom's_Bader_charge_e": 0.1, "adatom's_Hirshfeld_moment_muB_along_the_top_layer's": 0.03, "change_in_the_work_function_eV": -0.42, "atoms_around_the_adatom_A": "Cu 0.00 0.00 0.00; Ni 0.00 -1.51 -1.77; Ni 1.31 0.76 -1.77; Ni -1.31 0.76 -1.77; Ni -2.52 -1.45 -1.74; Ni 0.00 2.91 -1.74; Ni 2.52 -1.45 -1.74; Cu 0.00 0.00 -3.74"}}, "clean_surface": {"work_function_eV": {"PBEsol": 5.26, "r²SCAN+rVV10": 4.92, "RPBE": 4.87}, "top_layer's_d_band_centre_from_the_Fermi_level_eV": {"PBEsol": {"Ni": -1.15}}, "largest_Hirshfeld_moment_of_an_atom_muB": {"PBEsol": 0.54, "r²SCAN+rVV10": 0.78, "RPBE": 0.6}}, "free_atom": {"moment_muB": {"PBEsol": 1.0, "r²SCAN+rVV10": 1.0, "RPBE": 1.0}}, "run_times": ["r²SCAN+rVV10 relaxation of a bulk metal in the DFT code (1 atoms): 8 s on 8 vCPUs (AMD EPYC).", "r²SCAN+rVV10 relaxation of a clean slab (64 atoms): 372 s on 16 vCPUs (AMD EPYC).", "PBEsol relaxation of a bulk metal in the DFT code (1 atoms): 7 s on 8 vCPUs (AMD EPYC).", "PBEsol relaxation of a clean slab, 2 runs (64 atoms): 30 to 168 s each on 16 vCPUs (AMD EPYC).", "search for sites and paths on the learned potential PET-OMat-S v1.0.0 (65 atoms): 81 s on 8 vCPUs (Intel Xeon).", "PBEsol single points that steer the search in the DFT code, 3 runs (65 atoms): 50 to 99 s each on 16 vCPUs (AMD EPYC).", "search for sites and paths on the learned potential PET-OMAD-S v1.0.0, corrected to the DFT points so far, 3 runs (65 atoms): 49 to 205 s each on 8 vCPUs (AMD EPYC, Intel Xeon).", "PBEsol points that settle a minimum, and its search for lower states, in the DFT code, 2 runs (65 atoms): 138 to 139 s each on 16 vCPUs (AMD EPYC).", "PBEsol points that settle a saddle, and its search for lower states, in the DFT code (65 atoms): 178 s on 16 vCPUs (AMD EPYC).", "PBEsol single point of a clean slab, with the search for lower states, in the DFT code (64 atoms): 173 s on 16 vCPUs (AMD EPYC).", "PBEsol states of a free atom in the DFT code (1 atoms): 11 s on 8 vCPUs (AMD EPYC).", "PBEsol single points for the adatom's vibrations in the DFT code, 2 runs (65 atoms): 204 to 221 s each on 16 vCPUs (AMD EPYC).", "r²SCAN+rVV10 single point of a clean slab, with the search for lower states, in the DFT code (64 atoms): 306 s on 16 vCPUs (AMD EPYC).", "r²SCAN+rVV10 states of a free atom in the DFT code (1 atoms): 30 s on 8 vCPUs (AMD EPYC).", "r²SCAN+rVV10 points that settle a minimum, and its search for lower states, in the DFT code, 2 runs (65 atoms): 336 to 509 s each on 16 vCPUs (AMD EPYC).", "r²SCAN+rVV10 points that settle a saddle, and its search for lower states, in the DFT code (65 atoms): 363 s on 16 vCPUs (AMD EPYC).", "RPBE relaxation of a bulk metal in the DFT code (1 atoms): 6 s on 8 vCPUs (AMD EPYC).", "RPBE relaxation of a clean slab, 2 runs (64 atoms): 29 to 174 s each on 16 vCPUs (AMD EPYC).", "RPBE single point of a clean slab, with the search for lower states, in the DFT code (64 atoms): 158 s on 16 vCPUs (AMD EPYC).", "RPBE states of a free atom in the DFT code (1 atoms): 11 s on 8 vCPUs (AMD EPYC).", "RPBE points that settle a minimum, and its search for lower states, in the DFT code, 2 runs (65 atoms): 119 to 147 s each on 16 vCPUs (AMD EPYC).", "RPBE points that settle a saddle, and its search for lower states, in the DFT code (65 atoms): 186 s on 16 vCPUs (AMD EPYC)."]}